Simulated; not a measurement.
{"formula": "La(CO3)F", "space_group": "P-62m", "property": "point defect", "of": {"defect": "F vacancy", "site_is_one_of": [["F", "1a", 0, 0, 0], ["F", "2c", "1/3", "2/3", 0]]}, "method": {"name": "DD-RSH-CAM supercell at one k-point, with the atoms held where r²SCAN left them after a search in PBEsol, and corrected for its size", "program": "VASP 6.6.1, with our DFT code for the band gap and the permittivities, and pydefect 0.10.1 for the correction", "known_error": "Seven anion vacancies' levels were 0.2 eV from measured ones on average."}, "notes": ["Charges from +1 to −1 were calculated, in a supercell of 108 atoms whose images lie 9.8 Å apart. There, at one mean-value k-point, away from Γ, VASP relaxed seven defect structures with PBEsol, and then, with r²SCAN, the best at each charge that the defect held. A relaxation stops, often at its first step in the second functional, once it is predicted to gain under 4 meV more in the first or 8 meV in the second, and that gain is counted. One that runs out of steps may have up to 50 meV left. The size correction (after Kumagai and Oba) uses a static permittivity of 12.6 to 13.6 by axis.", "In our tests on nine oxides of Zn, Cd or main-group metals, DD-RSH-CAM's gap was always wider than the measured one, by 0.7 eV on average. So this gap may be too wide, and levels may lie nearer one edge or both than is given.", "The remaining notes are on the crystal's structure and ground state.", "The gap in r²SCAN is typically 20 to 30% too narrow, by our tests."], "caution": "Some of these results are doubtful; see the notes after them.", "values": {"host_band_gap_eV": 9.23, "stable_charges": [1, 0, -1], "transition_levels": [{"charges": "+1/0", "above_valence_band_eV": 6.51, "below_conduction_band_eV": 2.72}, {"charges": "0/-1", "above_valence_band_eV": 7.46, "below_conduction_band_eV": 1.78}]}, "structure": {"cell": {"a": 7.254, "c": 4.922}, "sites": [["La", "3f", 0.3271, 0, 0], ["C", "3g", 0.6015, 0, 0.5], ["O", "3g", 0.4231, 0, 0.5], ["O", "6i", 0.6853, 0, 0.2715], ["F", "1a", 0, 0, 0], ["F", "2c", "1/3", "2/3", 0]], "relaxed_in": "r²SCAN", "starting_structure": "a calculated one from the Materials Project"}, "ground_state": {"method": "r²SCAN", "program": "our DFT code", "energy_above_hull_meV_per_atom": 0, "magnetic_order": "none"}, "notes_on_the_results": {"notes": ["The perfect crystal gains by a distortion that a defect or a carrier set off in another calculation, so it is probably unstable at 0 K, and these numbers are for the undistorted form.", "From another starting structure this defect rearranged the whole cell, so a lower form exists, its energies are upper limits, and its levels may be wrong.", "VASP then ran DD-RSH-CAM on three of the defect's structures and on the perfect cell, with the atoms held. Those are the states that were stable in r²SCAN or might become so, and the hybrid hasn't tested any other charge. The valence-band top is the perfect cell's highest level, moved by r²SCAN's step from its k-point to the true top, and the gap of 9.2 eV is DD-RSH-CAM's by our DFT code. DD-RSH-CAM's share of exact exchange falls from 100% at short range to 32% at long range, which is the inverse of the crystal's electronic permittivity, and is half way between at 0.3 Å.", "As the Fermi level rises through the gap, the defect's charge goes from +1 to 0, then −1. (+1/0) lies 6.51 eV above the valence-band top and 2.72 eV below the conduction-band bottom. (0/−1) lies 7.46 eV above the valence-band top and 1.78 eV below the conduction-band bottom.", "Counting from the valence-band top, the study from r²SCAN's energies, in HSE06's gap of 6.8 eV, has (+1/0) at 4.78 eV; (0/−1) at 5.81 eV. That puts (+1/0) 2.06 eV and (0/−1) 1.02 eV below HSE06's conduction-band bottom.", "At a charge of +1, its 3 nearest La (at first 2.37 Å away) move about 0.1 Å outwards, and its 6 nearest O (at first 2.65 Å away) move about 0.2 Å inwards. At a charge of 0, with one unpaired electron and 87% of the atoms' spin on three La, its 3 nearest La (at first 2.37 Å away) move about 0.05 Å inwards, and its 6 nearest O (at first 2.65 Å away) move about 0.05 Å inwards. At a charge of −1, its 3 nearest La (at first 2.37 Å away) move about 0.15 Å inwards, and its 6 nearest O (at first 2.65 Å away) move by under 0.05 Å on average.", "It didn't settle on every site, so a lower one may have been missed. Much of the conduction-band bottom lies on La, whose 4f levels r²SCAN misplaces, so the defect's levels are less sure than usual."]}, "run_times": {"this_property": ["Our DFT code, r²SCAN DFPT permittivity and Born charges with their ground state (18 atoms, 80 k-points, further k-points of its own for the field's response): 12 s on 16 vCPUs (AMD EPYC).", "Our DFT code, RPA@r²SCAN dielectric matrix at one q-point with its ground state (18 atoms, 2×2×2 k-mesh, 936 empty bands, 150 eV screening cutoff): 19 s on 16 vCPUs (AMD EPYC).", "Our DFT code, DD-RSH-CAM single point (18 atoms, 36 k-points): 48 s on 16 vCPUs (AMD EPYC).", "Our DFT code, DD-RSH-CAM's screened stand-in single point with band energies (18 atoms, 36 k-points, bands at 2 k-points): 67 s on 16 vCPUs (AMD EPYC).", "Our DFT code, r²SCAN single point (18 atoms, 80 k-points): 11 s on 4 vCPUs (AMD EPYC).", "Our DFT code, HSE06 single point with band energies (18 atoms, 36 k-points, bands at 2 k-points): 55 s on 16 vCPUs (AMD EPYC).", "Our DFT code, r²SCAN single point with band energies (18 atoms, 96 k-points, bands at 4 k-points): 11 s on 4 vCPUs (AMD EPYC).", "Our DFT code, r²SCAN DFPT Γ-point phonons, permittivity and Born charges with their ground state (18 atoms, 80 k-points, further k-points of its own for the field's response): 50 s on 16 vCPUs (AMD EPYC).", "pydefect, finite-size charge corrections, 7 runs: 2 to 4 s each on 4 vCPUs, summing to 18 s.", "Its runs, timed or not, include those on the perfect crystal, and the semilocal search for the defect's structures."]}}